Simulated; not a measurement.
{"material": "amorphous AlTaO₄ on 4H-SiC", "family": "amorphous insulators on GaN and silicon carbide", "design": {"channel": "4H-SiC", "host": "Al", "guest": "Ta", "share": 0.5, "nitrogen": 0}, "what": "one cell of amorphous AlTaO₄", "formula": "Al18Ta18O72", "method": "Quenched from the melt with the learned potential PET-MAD, which also gave the vibrations, and relaxed with its cell in r²SCAN (our DFT code). The gap with vibrations is from one snapshot, so its difference from the gap at rest is noisy. A gap is at Γ. It passes over one filled level for every 20 anions, and up to as many empty ones that are spread over fewer than ten atoms. The optical permittivity is from r²SCAN in VASP.", "check_against_measurements": {"summary": "Barriers for holes were compared with 18 photoemission values from three groups, mostly of simple oxides on GaN. A change of insulator within one group's values was 0.63 eV off, against 1.03 eV for predicting no change, but among the metal oxides alone it was hardly better than predicting no change. Barriers for electrons failed the same check (1.6 eV off, no better than no change), and oxynitrides, the interface's own dipole and the other properties are unchecked.", "properties": {"barrier for holes": {"bar": "missed, with an error in a change of 0.63 eV, where 0.5 was allowed and predicting no change gives 1.03", "least_change_taken_as_resolved": "0.65 eV"}}, "failed": {"barrier for electrons": "an error in a change of 1.63 eV, against a bar of 0.50 and 1.60 for predicting no change"}}, "known_limit": "Against 12 measured cases on GaN and SiC, ten of this method's conduction edges were within about 0.8 eV, as often high as low. MgO's was about 3 eV too low, and that of an oxide of Al and Ti 1.5 eV too high. So a change in the barrier for electrons between insulators was no better than predicting none.", "caveats": ["By our own rule, a cell is partly crystallised if its cations' strongest Bragg peak is over half a perfect crystal's. Glassy ones have 0.15 to 0.4 of it, and some lie between.", "The hybrid's gaps of these glasses can miss those of real films by about 2 eV either way. Silica's is 9.9 eV against a measured 8.9 (Afanas'ev and Stesmans, 2000), and MgO's barriers on GaN are 2.3 eV for holes and 0.1 for electrons, against a measured 1.2 and 2.8 (Supardan and colleagues, 2019)."], "quench_ps": 13.8, "partly_crystallised": false, "density_g_cm3": 4.887, "optical_permittivity_zz": 2.973, "gap_ev": {"r2scan": 4.272, "hse06": 5.432, "dielectric_dependent_pbe0": 7.056, "dielectric_dependent_pbe0_with_vibrations": 7.119}, "cations": {"Al": {"anions_around": 4.167, "median_bond_angstrom": 1.773}, "Ta": {"anions_around": 5.167, "median_bond_angstrom": 1.913}}, "largest_force_left_ev_angstrom": 0.031, "structure_from_learned_potential": {"lattice_angstrom": [[11.909, 0.0, 0.0], [0.0, 11.909, 0.0], [0.0, 0.0, 11.909]], "sites_fractional": [["O", 0.1603, 0.6487, 0.4364], ["O", 0.5117, 0.321, 0.538], ["Al", 0.1261, 0.079, 0.6869], ["O", 0.4337, 0.7733, 0.7316], ["O", 0.2244, 0.8209, 0.8422], ["O", 0.8675, 0.347, 0.7494], ["O", 0.0555, 0.9504, 0.6659], ["O", 0.0465, 0.1705, 0.7807], ["O", 0.0782, 0.9703, 0.2247], ["Ta", 0.933, 0.9075, 0.5841], ["O", 0.2617, 0.9133, 0.049], ["Ta", 0.6056, 0.0757, 0.79], ["O", 0.5824, 0.7461, 0.5679], ["O", 0.5166, 0.5647, 0.6881], ["O", 0.0733, 0.3263, 0.6159], ["O", 0.261, 0.5405, 0.2865], ["O", 0.6894, 0.1518, 0.4555], ["O", 0.8402, 0.4372, 0.4992], ["Ta", 0.9191, 0.6727, 0.6988], ["O", 0.0532, 0.2049, 0.0305], ["O", 0.1164, 0.1869, 0.3556], ["O", 0.4419, 0.3799, 0.3096], ["Ta", 0.0258, 0.5867, 0.4668], ["Al", 0.8291, 0.6767, 0.257], ["Ta", 0.1993, 0.2211, 0.0708], ["Al", 0.413, 0.3902, 0.4544], ["O", 0.4661, 0.0968, 0.853], ["O", 0.2376, 0.1099, 0.1716], ["Ta", 0.9261, 0.9542, 0.2016], ["O", 0.9283, 0.6194, 0.3501], ["Ta", 0.6929, 0.5245, 0.0433], ["Ta", 0.3245, 0.7041, 0.8332], ["Ta", 0.3406, 0.437, 0.2072], ["Al", 0.8028, 0.429, 0.6375], ["Al", 0.9112, 0.4515, 0.1227], ["O", 0.856, 0.0507, 0.6021], ["O", 0.6663, 0.4195, 0.6891], ["O", 0.8841, 0.8056, 0.2085], ["O", 0.4034, 0.9646, 0.2363], ["Al", 0.6161, 0.266, 0.0403], ["O", 0.9133, 0.2295, 0.4393], ["O", 0.6029, 0.1858, 0.6676], ["Ta", 0.4188, 0.645, 0.5959], ["Al", 0.5589, 0.178, 0.5172], ["O", 0.6732, 0.5131, 0.8907], ["O", 0.9624, 0.7404, 0.5467], ["O", 0.836, 0.4099, 0.9984], ["Al", 0.651, 0.5703, 0.7557], ["Al", 0.4135, 0.9943, 0.3828], ["O", 0.0669, 0.4026, 0.8439], ["Al", 0.5799, 0.8015, 0.7137], ["O", 0.1486, 0.1303, 0.5517], ["O", 0.3694, 0.7504, 0.4706], ["Al", 0.552, 0.3321, 0.6831], ["O", 0.0505, 0.4261, 0.4187], ["O", 0.7966, 0.5761, 0.6847], ["O", 0.2567, 0.9877, 0.3827], ["O", 0.4095, 0.7069, 0.9632], ["Ta", 0.215, 0.9715, 0.9028], ["Ta", 0.2535, 0.9504, 0.2041], ["O", 0.2444, 0.038, 0.7624], ["O", 0.6914, 0.1607, 0.0999], ["O", 0.22, 0.7977, 0.2623], ["O", 0.4681, 0.2585, 0.0301], ["O", 0.2941, 0.6227, 0.6893], ["O", 0.6597, 0.7131, 0.7888], ["Ta", 0.0775, 0.5354, 0.9168], ["Al", 0.906, 0.3705, 0.3865], ["O", 0.7014, 0.0237, 0.8989], ["O", 0.6276, 0.3999, 0.1025], ["O", 0.4416, 0.323, 0.7798], ["O", 0.2224, 0.3392, 0.1745], ["O", 0.0658, 0.9966, 0.9214], ["Ta", 0.1336, 0.2876, 0.4757], ["O", 0.7048, 0.7137, 0.332], ["Al", 0.7988, 0.3158, 0.8852], ["Al", 0.0131, 0.3108, 0.7429], ["O", 0.6011, 0.6418, 0.0854], ["Al", 0.9971, 0.128, 0.9175], ["O", 0.4023, 0.5123, 0.0886], ["Al", 0.7744, 0.0931, 0.006], ["O", 0.2208, 0.5908, 0.9032], ["O", 0.997, 0.9816, 0.4465], ["O", 0.2639, 0.3207, 0.9532], ["O", 0.8365, 0.0388, 0.2978], ["Ta", 0.8329, 0.0977, 0.4489], ["O", 0.5391, 0.9063, 0.3959], ["O", 0.9834, 0.643, 0.8448], ["Ta", 0.3892, 0.2385, 0.9006], ["O", 0.8849, 0.0109, 0.0624], ["O", 0.7772, 0.8974, 0.4796], ["O", 0.4059, 0.534, 0.4852], ["O", 0.45, 0.1059, 0.4637], ["O", 0.6592, 0.2627, 0.8929], ["O", 0.5942, 0.9474, 0.7061], ["O", 0.8201, 0.5768, 0.1419], ["Al", 0.1295, 0.053, 0.4203], ["O", 0.8619, 0.1817, 0.9183], ["O", 0.8979, 0.3796, 0.2444], ["Al", 0.4558, 0.6522, 0.0936], ["O", 0.015, 0.5612, 0.6287], ["O", 0.2778, 0.3372, 0.4742], ["O", 0.0376, 0.5075, 0.064], ["Ta", 0.3012, 0.692, 0.34], ["O", 0.2765, 0.1183, 0.9586], ["O", 0.8692, 0.8226, 0.712], ["Ta", 0.6513, 0.814, 0.4398], ["O", 0.4165, 0.6916, 0.2314]]}, "structure_after_r2scan": {"lattice_angstrom": [[12.094, 0.058, 0.282], [0.058, 11.85, 0.099], [0.282, 0.099, 11.612]], "sites_fractional": [["O", 0.163, 0.6295, 0.431], ["O", 0.5121, 0.3213, 0.5281], ["Al", 0.122, 0.0787, 0.6984], ["O", 0.4285, 0.7662, 0.7229], ["O", 0.2214, 0.8224, 0.842], ["O", 0.8684, 0.3585, 0.7487], ["O", 0.0471, 0.9531, 0.6795], ["O", 0.0396, 0.1675, 0.7925], ["O", 0.0738, 0.951, 0.2099], ["Ta", 0.9321, 0.9114, 0.5939], ["O", 0.2744, 0.9074, 0.0493], ["Ta", 0.6074, 0.0729, 0.7867], ["O", 0.5854, 0.7419, 0.5681], ["O", 0.518, 0.5489, 0.6797], ["O", 0.0718, 0.3279, 0.6213], ["O", 0.2853, 0.5254, 0.2744], ["O", 0.6792, 0.138, 0.4468], ["O", 0.8593, 0.4544, 0.4928], ["Ta", 0.9144, 0.6724, 0.7017], ["O", 0.0496, 0.21, 0.0427], ["O", 0.1119, 0.1914, 0.3621], ["O", 0.4525, 0.3668, 0.297], ["Ta", 0.0228, 0.5814, 0.4602], ["Al", 0.8314, 0.6851, 0.2535], ["Ta", 0.1944, 0.2169, 0.076], ["Al", 0.4163, 0.391, 0.4423], ["O", 0.4772, 0.1004, 0.8704], ["O", 0.2244, 0.0997, 0.176], ["Ta", 0.9278, 0.9572, 0.1796], ["O", 0.9353, 0.633, 0.3418], ["Ta", 0.6993, 0.527, 0.0414], ["Ta", 0.3165, 0.7013, 0.8339], ["Ta", 0.3589, 0.4193, 0.1863], ["Al", 0.8108, 0.4359, 0.6327], ["Al", 0.9099, 0.4572, 0.1274], ["O", 0.8414, 0.0471, 0.6087], ["O", 0.6731, 0.4129, 0.6755], ["O", 0.8748, 0.8125, 0.1855], ["O", 0.3997, 0.962, 0.236], ["Al", 0.6075, 0.2703, 0.0575], ["O", 0.8947, 0.2271, 0.4466], ["O", 0.5964, 0.1844, 0.6624], ["Ta", 0.422, 0.6399, 0.5927], ["Al", 0.5504, 0.174, 0.5111], ["O", 0.6906, 0.4894, 0.8827], ["O", 0.965, 0.7466, 0.5498], ["O", 0.8421, 0.4249, 0.0003], ["Al", 0.6477, 0.5592, 0.7523], ["Al", 0.4074, 0.9911, 0.3845], ["O", 0.0638, 0.4003, 0.8515], ["Al", 0.573, 0.7927, 0.7175], ["O", 0.1503, 0.1316, 0.5596], ["O", 0.3701, 0.7474, 0.4703], ["Al", 0.5528, 0.3372, 0.6722], ["O", 0.0554, 0.4203, 0.4111], ["O", 0.7915, 0.5812, 0.6815], ["O", 0.2496, 0.9843, 0.3872], ["O", 0.4032, 0.7118, 0.9587], ["Ta", 0.2219, 0.9739, 0.9077], ["Ta", 0.2533, 0.9392, 0.2083], ["O", 0.2453, 0.0403, 0.761], ["O", 0.6786, 0.1573, 0.1102], ["O", 0.2274, 0.785, 0.2677], ["O", 0.4592, 0.2761, 0.0522], ["O", 0.297, 0.6136, 0.6883], ["O", 0.6395, 0.698, 0.7988], ["Ta", 0.0728, 0.5353, 0.9202], ["Al", 0.9144, 0.3638, 0.387], ["O", 0.7147, 0.0359, 0.8863], ["O", 0.6315, 0.407, 0.1123], ["O", 0.4494, 0.3262, 0.7827], ["O", 0.2285, 0.333, 0.1764], ["O", 0.0773, 0.0026, 0.939], ["Ta", 0.1416, 0.291, 0.4809], ["O", 0.706, 0.7186, 0.3297], ["Al", 0.7877, 0.3399, 0.886], ["Al", 0.0075, 0.309, 0.7538], ["O", 0.6063, 0.649, 0.0631], ["Al", 0.9844, 0.1267, 0.9396], ["O", 0.4178, 0.5127, 0.0717], ["Al", 0.7654, 0.1176, 0.9974], ["O", 0.2153, 0.5894, 0.9058], ["O", 0.9966, 0.9866, 0.4543], ["O", 0.2662, 0.3222, 0.953], ["O", 0.8501, 0.0382, 0.2916], ["Ta", 0.8233, 0.0904, 0.4488], ["O", 0.5367, 0.9091, 0.3968], ["O", 0.9769, 0.6409, 0.8483], ["Ta", 0.3966, 0.2445, 0.911], ["O", 0.8882, 0.0352, 0.0411], ["O", 0.7746, 0.9027, 0.4756], ["O", 0.409, 0.537, 0.4683], ["O", 0.4404, 0.1043, 0.4649], ["O", 0.6587, 0.2653, 0.9091], ["O", 0.5885, 0.9392, 0.7137], ["O", 0.8151, 0.5792, 0.1475], ["Al", 0.1272, 0.057, 0.4292], ["O", 0.8623, 0.2098, 0.9234], ["O", 0.8976, 0.3736, 0.2447], ["Al", 0.4622, 0.6535, 0.0829], ["O", 0.0099, 0.5605, 0.6266], ["O", 0.2842, 0.3392, 0.4756], ["O", 0.0364, 0.5153, 0.0741], ["Ta", 0.3115, 0.6755, 0.3404], ["O", 0.2834, 0.1213, 0.9616], ["O", 0.8588, 0.8207, 0.7203], ["Ta", 0.6513, 0.8203, 0.4381], ["O", 0.4256, 0.6904, 0.2259]]}, "run_times": ["r²SCAN and HSE06 on the channel's crystal in our DFT code (8 atoms): 8 s on 16 vCPUs (Intel Xeon).", "melt, quench and vibrations of the glass with PET-MAD, 6 runs (108 atoms): 1,697 to 1,790 s each on 4 vCPUs (AMD EPYC).", "r²SCAN relaxation of the glass in our DFT code, 6 runs (108 atoms): 125 to 575 s each on 16 vCPUs (AMD EPYC).", "levels of the glass in our DFT code, once with HSE06 and twice with dielectric-dependent PBE0, 6 runs (108 atoms): 189 to 618 s each on 16 vCPUs (AMD EPYC, Intel Xeon).", "melt and quench of the insulator on the channel with PET-MAD, 10 runs (282 atoms): 605 to 2,704 s each on 16 vCPUs (AMD EPYC, Intel Xeon).", "r²SCAN relaxation of the stack in our DFT code, 10 runs (378 atoms): 206 to 705 s each on 16 vCPUs (AMD EPYC, Intel Xeon)."]}